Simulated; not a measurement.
{"formula": "K3NaFe2O8", "space_group": "P-3m1", "property": "Bader charges", "method": {"name": "r²SCAN+U (U = 2.5 eV on Fe), with Bader's analysis of the density", "program": "our DFT code", "known_error": "In our tests on over 100 crystals, our DFT code's and VASP's mean charges of an element differed by 0.01 e in the median, and by about 0.3 e at most, in perchlorates, where our DFT code's match a calculation with all the electrons."}, "notes": ["Sites are numbered by element in the order of the structure's list, and are given only where an element's atoms differ by 0.05 e or more.", "A Bader charge is not an oxidation state: in a salt it's usually smaller, and in an alloy it also counts how the atoms share the space.", "Our own script averages the atoms' charges, and gives any maximum of the density on a bond between two like atoms of a non-metal or metalloid to those atoms.", "The remaining notes are on the crystal's structure and ground state.", "In our tests on oxides, the gap in r²SCAN with a U missed measured ones by 0.5 eV on average, and was about as often too wide as too narrow.", "r²SCAN+U can choose the wrong magnetic order, or give one to a crystal that really has none."], "values": {"mean_charges_e": {"K": 0.88, "Na": 0.89, "Fe": 1.88, "O": -0.91}, "charges_of_unlike_sites_e": {"O1": -0.83, "O2": -0.94}, "mean_basin_volumes_Å3": {"K": 19.0, "Na": 7.8, "Fe": 7.5, "O": 17.0}}, "structure": {"cell": {"a": 5.77, "c": 7.485}, "sites": [["K", "1a", 0, 0, 0], ["K", "2d", "1/3", "2/3", 0.3407], ["Na", "1b", 0, 0, 0.5], ["Fe", "2d", "1/3", "2/3", 0.7776], ["O", "2d", "1/3", "2/3", 0.9933], ["O", "6i", 0.1798, 0.8202, 0.6971]], "relaxed_in": "r²SCAN+U (U = 2.5 eV on Fe)", "starting_structure": "a calculated one from the Materials Project"}, "ground_state": {"method": "r²SCAN+U", "program": "our DFT code", "energy_above_hull_meV_per_atom": 88, "magnetic_order": "antiferromagnetic"}, "run_times": {"this_property": ["Our DFT code, r²SCAN+U single point with Bader charges (28 atoms, 120 k-points, spin-polarised): 66 s on 16 vCPUs (AMD EPYC)."]}}